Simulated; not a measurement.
{"formula": "PaVI6", "space_group": "P-31m", "property": "orbital make-up of the electronic states", "method": {"name": "r²SCAN+U+rVV10 (U = 1 eV on V), with Löwdin's projections of the states", "program": "our DFT code", "known_error": "In our tests on eleven compounds of Cr to Ni, VASP's U, which acts on other orbitals than our DFT code's, gave the d states 1 to 9 points more of the valence edge, in one made the lowest empty state another band's, and moved the d states' centre up by up to 0.4 eV and the anion's p down by up to 0.6 in the five where those were compared, while another choice of orbitals often changes a share by 10 to 60% of itself."}, "notes": ["Our DFT code projects the states on free atoms' orbitals, made orthogonal by Löwdin's method, and our own script averages over energy, so counts and shares are approximate.", "A shell's centre is the mean energy of the middle 80% of its filled states, over all its element's atoms, and its marks are the means around their 10% and 90% points. Its count includes its share of the bonds, so a formally empty shell has one too.", "The U lowers the filled states of the shell that it acts on and raises the empty ones, so these figures depend on its size.", "In reality the 5f states of Pa are much changed by spin–orbit coupling and by correlation, which are left out, so their figures are only a rough guide.", "The shares of the highest filled and the lowest empty state are means over any states that are degenerate with them. Those within 0.3 eV can differ, since a flatter band nearby can outweigh that state.", "The rest of the states lies in shells that aren't named, such as most elements' outer s, or in no orbital, as between the atoms. Most metals' empty p shells aren't projected on, so their neighbours' counts and shares take in part of that weight.", "The d shell of Pa is wide enough to take in part of the neighbours' states, so its weight in the filled states can be too high.", "These states are calculated without spin–orbit coupling, which would split I 5p.", "The remaining notes are on the crystal's structure and ground state.", "Few compounds of Pa have been made, so a missing competing phase is likelier than usual.", "A partly filled 5f shell has several states in r²SCAN, and a calculation can end in one that is up to 0.1 eV per atom above the lowest, with another gap and another ranking of the magnetic orders.", "r²SCAN puts the filled 5f levels of protactinium too high and the empty ones too low, so the real gap may be much wider than r²SCAN's, as it was by 1.5 to 2 eV in our tests of three dioxides.", "With spin–orbit coupling a gap in r²SCAN+U+rVV10 is usually too narrow, so it needn't be nearer the real one than the gap without.", "r²SCAN+U+rVV10 can choose the wrong magnetic order, or give one to a crystal that really has none."], "caution": "The crystal's structure or ground state is in some doubt; see the notes after the results.", "values": {"filled_shells": {"Pa 6d": {"electrons_per_atom": 2.5, "centre_eV": null, "lower_mark_eV": null, "upper_mark_eV": -2.4}, "Pa 5f": {"electrons_per_atom": 1.9, "centre_eV": -1.0, "lower_mark_eV": -2.9, "upper_mark_eV": 0.0}, "V 3d": {"electrons_per_atom": 3.7, "centre_eV": -1.87, "lower_mark_eV": -3.6, "upper_mark_eV": -1.1}, "I 5p": {"electrons_per_atom": 5.2, "centre_eV": -2.92, "lower_mark_eV": -4.2, "upper_mark_eV": -1.8}}, "shares_within_0.3_eV_of_the_valence_band_top_percent": {"Pa 5f": 97, "V 3d": 2, "I 5p": 1}, "shares_within_0.3_eV_of_the_conduction_band_bottom_percent": {"Pa 5f": 81, "I 5p": 12, "V 3d": 5, "Pa 6d": 1, "the rest": 2}, "shares_of_the_highest_filled_state_percent": {"Pa 5f": 96, "V 3d": 3}, "shares_of_the_lowest_empty_state_percent": {"Pa 5f": 85, "I 5p": 13, "the rest": 2}, "other_spins_edge_below_the_valence_band_top_eV": 1.3, "other_spins_edge_above_the_conduction_band_bottom_eV": 0.25, "top_and_bottom_have_opposite_spins": false}, "structure": {"cell": {"a": 7.289, "c": 7.098}, "sites": [["Pa", "1a", 0, 0, 0], ["V", "1b", 0, 0, 0.5], ["I", "6k", 0.3237, 0, 0.2671]], "relaxed_in": "r²SCAN+U+rVV10 (U = 1 eV on V)", "starting_structure": "a guess, made by putting other elements into another crystal's structure, and relaxing or resizing it with learned potentials"}, "ground_state": {"method": "r²SCAN+U+rVV10", "program": "our DFT code", "energy_above_hull_meV_per_atom": 4, "magnetic_order": "ferromagnetic", "kind_of_order_is_decided_in_this_method": false}, "notes_on_the_results": {"notes": ["Part of Pa 6d lies far down, among the s bands, which pull its lower mark down to −13.1 eV, and can pull its centre too, which comes out at −4.64 eV, so neither is given as a value.", "Energies are from the valence-band top, and states are counted down to −12 eV, or −17 for Pa 6d, V 3d and I 5p. A shell may have gaps between its marks, so its centre is a mean and needn't be a level. Weight in a distant band can pull a mark far out, and the centre too.", "The remaining notes are on the crystal's structure and ground state.", "The crystal's relaxation began in space group C2/m with 8 atoms in the primitive cell, and ended within 0.03 Å of the higher symmetry of space group P-31m.", "The ground state's moments on protactinium are the spins alone, without the orbital moments that spin–orbit coupling brings. The real moments on protactinium, and their order, may be quite different, or they may vanish.", "The magnetic order is undecided, since the lowest states are too close to rank with confidence."]}, "run_times": {"this_property": ["Our DFT code, r²SCAN+U+rVV10 single point with density of states (8 atoms, 4×4×4 k-mesh, 648-point k-mesh for the density of states, spin-polarised): 63 s on 16 vCPUs (AMD EPYC)."]}}